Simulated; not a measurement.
{"formula": "C14H14O3", "space_group": "P-1", "property": "Bader charges", "method": {"name": "r²SCAN+rVV10, with Bader's analysis of the density", "program": "our DFT code", "known_error": "In our tests on over 100 crystals, our DFT code's and VASP's mean charges of an element differed by 0.01 e in the median, and by about 0.3 e at most, in perchlorates, where our DFT code's match a calculation with all the electrons."}, "notes": ["Sites are numbered by element in the order of the structure's list, and are given only where an element's atoms differ by 0.05 e or more.", "A Bader charge is not an oxidation state: in a salt it's usually smaller, and in an alloy it also counts how the atoms share the space.", "Our own script averages the atoms' charges, and gives any maximum of the density on a bond between two like atoms of a non-metal or metalloid to those atoms.", "The remaining notes are on the crystal's structure and ground state.", "In a crystal of molecules, the gap in r²SCAN+rVV10 was typically 35 to 45% narrower than by G₀W₀ in our tests."], "values": {"mean_charges_e": {"C": 0.13, "H": 0.13, "O": -1.21}, "charges_of_unlike_sites_e": {"C1": -0.03, "C2": -0.04, "C3": 0.56, "C4": -0.01, "C5": -0.02, "C6": 0.0, "C7": -0.02, "C8": -0.03, "C9": 0.63, "C10": -0.01, "C11": -0.01, "C12": -0.05, "C13": -0.01, "C14": 0.87, "H1": 0.05, "H2": 0.04, "H3": 0.65, "H4": 0.06, "H5": 0.04, "H6": 0.02, "H7": 0.06, "H8": 0.05, "H9": 0.02, "H10": 0.02, "H11": 0.04, "H12": 0.66, "H13": 0.03, "H14": 0.04}, "mean_basin_volumes_Å3": {"C": 9.2, "H": 5.6, "O": 16.1}}, "structure": {"cell": {"a": 7.07, "b": 7.41, "c": 10.522, "alpha": 88.47, "beta": 74.18, "gamma": 76.09}, "sites": [["C", "2i", 0.0126, 0.2103, 0.2898], ["C", "2i", 0.0688, 0.4718, 0.1573], ["C", "2i", 0.053, 0.4047, 0.7399], ["C", "2i", 0.1015, 0.2783, 0.1708], ["C", "2i", 0.1114, 0.669, 0.6032], ["C", "2i", 0.1478, 0.4733, 0.617], ["C", "2i", 0.2035, 0.7387, 0.4814], ["C", "2i", 0.2268, 0.1486, 0.0558], ["C", "2i", 0.2787, 0.3559, 0.5081], ["C", "2i", 0.3277, 0.6269, 0.375], ["C", "2i", 0.3705, 0.4277, 0.3863], ["C", "2i", 0.3897, 0.6618, 0.8512], ["C", "2i", 0.4107, 0.7229, 0.2525], ["C", "2i", 0.5016, 0.2917, 0.284], ["H", "2i", 0.0347, 0.0614, 0.3009], ["H", "2i", 0.1348, 0.5284, 0.0641], ["H", "2i", 0.179, 0.1516, 0.6854], ["H", "2i", 0.1675, 0.1773, 0.9696], ["H", "2i", 0.174, 0.8886, 0.4736], ["H", "2i", 0.229, 0.0047, 0.0813], ["H", "2i", 0.2859, 0.5764, 0.8461], ["H", "2i", 0.3032, 0.792, 0.9053], ["H", "2i", 0.3832, 0.1625, 0.0253], ["H", "2i", 0.3581, 0.6881, 0.1698], ["H", "2i", 0.3607, 0.8729, 0.2712], ["H", "2i", 0.4178, 0.1158, 0.4316], ["H", "2i", 0.4242, 0.3114, 0.7792], ["H", "2i", 0.4963, 0.5851, 0.903], ["O", "2i", 0.0786, 0.2217, 0.7622], ["O", "2i", 0.3148, 0.1737, 0.5238], ["O", "2i", 0.4682, 0.8797, 0.6941]], "relaxed_in": "r²SCAN+rVV10", "starting_structure": "a measured one from the Crystallography Open Database"}, "ground_state": {"method": "r²SCAN+rVV10", "program": "our DFT code", "energy_above_hull_meV_per_atom": 143, "magnetic_order": "none"}, "notes_on_the_results": {"notes": ["The remaining notes are on the crystal's structure and ground state.", "Its volume ends 6% smaller than in the measured structure from which it began. The calculation leaves out thermal and zero-point expansion."]}, "run_times": {"this_property": ["Our DFT code, r²SCAN+rVV10 single point with Bader charges (62 atoms, 90 k-points): 38 s on 16 vCPUs (AMD EPYC)."]}}